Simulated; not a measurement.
{"formula": "Nb4AuIn", "space_group": "Cmmm", "property": "relaxed structure and formation energy", "method": {"name": "r²SCAN", "program": "our DFT code", "known_error": "On alloys and other crystals with few anions or none in our tests, it missed measured formation enthalpies by 0.05 eV per atom and volumes by 1.5% on average. Its competing phases and elements may have used one too. Put on one zero, their energies agreed within 0.13 meV per atom in nine of ten, but about one magnetic run in fifty ended in another state."}, "notes": ["A learned potential took the relaxation's first steps, and DFT finished it. No distortion of lower symmetry was looked for, except any that an order of spins or orbitals brings, so the crystal may be unstable against one.", "The values with spin–orbit coupling rest on a further run, with no atom moved. All the others leave it out. In our tests on six compounds, our DFT code and VASP differed by 0.01 eV per atom on average in the coupling's effect on the formation energy.", "The hull is built from a list of measured and predicted phases of these elements, in the same method. Most of those were relaxed by a learned potential and then loosely by DFT, which in a few left the potential's cell as it was.", "In our tests the cohesive energies of 22 transition metals missed by 0.4 eV per atom on average, and a compound carries its elements' errors in proportion.", "The states at the Fermi level are averaged over about 0.1 eV.", "A label such as Nb1 counts that element's sites, in the structure's order.", "The formation energy is relative to bcc Nb, fcc Au and tetragonal In.", "Our list of phases has no other structure of this formula, so none was compared."], "values": {"formation_energy_eV_per_atom": -0.149, "energy_above_hull_meV_per_atom": 0, "cohesive_energy_eV_per_atom": 5.41, "band_gap_eV": 0.0, "states_at_fermi_level_per_eV_per_atom": 0.59, "unenhanced_sommerfeld_coefficient_mJ_per_K2_per_mol_of_atoms": 1.39, "density_g_per_cm3": 10.3, "volume_Å3_per_atom": 18.36, "magnetic_order": "none", "formation_energy_with_spin_orbit_eV_per_atom": -0.163, "band_gap_with_spin_orbit_eV": 0.0, "states_at_fermi_level_with_spin_orbit_per_eV_per_atom": 0.57, "dimensions_of_bonding": 3, "is_polar": false, "nearest_neighbours_Å": {"Au–In": 2.84, "Nb–Nb": 2.84}, "neighbours": {"Nb1": "10 Nb at 2.84 to 3.53 Å, 2 Au at 2.95 Å and 2 In at 3.25 Å", "Nb2": "10 Nb at 2.84 to 3.53 Å, 2 In at 2.97 Å and 2 Au at 3.26 Å", "Au": "4 In at 2.84 Å and 8 Nb (4 at 2.95 and 4 at 3.26 Å)", "In": "4 Au at 2.84 Å and 8 Nb (4 at 2.97 and 4 at 3.25 Å)"}, "shortest_distances_of_other_pairs_Å": {"Au–Au": 3.53, "In–In": 3.53}, "lowest_mixture_of_other_formulas": [{"formula": "Nb13Au3", "space_group": "Pmmm", "share_of_atoms": 0.602, "formation_energy_eV_per_atom": -0.11, "structure_is_by_analogy": true}, {"formula": "Nb3In", "space_group": "P4/mmm", "share_of_atoms": 0.237, "formation_energy_eV_per_atom": -0.085, "structure_is_from": "Alexandria"}, {"formula": "AuIn2", "space_group": "Fm-3m", "share_of_atoms": 0.161, "formation_energy_eV_per_atom": -0.312, "structure_is_from": "the Materials Project"}], "energy_above_that_mixture_meV_per_atom": -12}, "structure": {"cell": {"a": 3.527, "b": 14.024, "c": 4.454}, "sites": [["Nb", "4i", 0, 0.3316, 0], ["Nb", "4j", 0, 0.1701, 0.5], ["Au", "2a", 0, 0, 0], ["In", "2c", 0.5, 0, 0.5]], "relaxed_in": "r²SCAN", "before_relaxation": {"source": "a calculated one from the Alexandria database", "space_group": "Cmmm", "cell": {"a": 3.519, "b": 14.113, "c": 4.508}, "sites": [["Nb", "4i", 0, 0.3307, 0], ["Nb", "4j", 0, 0.1706, 0.5], ["Au", "2a", 0, 0, 0], ["In", "2c", 0.5, 0, 0.5]]}}, "notes_on_the_results": {"notes": ["The relaxed crystal is itself among the listed phases, one from Alexandria.", "No lower state came from starting with parallel spins."]}, "run_times": {"relaxation_and_ground_state": ["The learned potential PET-MAD, first guess at the structure, which DFT may not use (6 atoms): 12 s on 4 vCPUs (AMD EPYC).", "Our DFT code, r²SCAN single point, 5 runs (6 atoms): from 7 s (80 k-points, spin-polarised) to 16 s (900 k-points) on 4 vCPUs (AMD EPYC), summing to 55 s.", "Our DFT code, r²SCAN relaxation (6 atoms, 450 k-points, 6 steps): 11 s on 16 vCPUs (AMD EPYC).", "Our DFT code, r²SCAN single point with band energies (6 atoms, 450 k-points, bands at 316 k-points): 7 s on 16 vCPUs (AMD EPYC).", "Our DFT code, r²SCAN single point with density of states (6 atoms, 200 k-points, 1,600-point k-mesh for the density of states): 24 s on 4 vCPUs (AMD EPYC).", "Our DFT code, r²SCAN+SOC single point with density of states (6 atoms, 200 k-points, 1,600-point k-mesh for the density of states): 23 s on 16 vCPUs (AMD EPYC).", "Together these used 17 vCPU-minutes."]}}